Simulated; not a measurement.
{"formula": "Sr2TmRuO6", "space_group": "P2_1/c", "property": "effective masses", "method": {"name": "r²SCAN without spin–orbit coupling or phonons, as the bare bands' conductivity masses, averaged over each edge's carriers at 300 K", "program": "Our DFT code and BoltzTraP2 26.3.1", "known_error": "We have no test on magnets or on bands as narrow as its holes', whose masses depend strongly on the functional, and whose real carriers often hop as small polarons."}, "notes": ["A carrier's mass is the harmonic mean over directions.", "The distance to the next band is the least at one k-point, among the states within 0.1 eV of the edge.", "Real 4f levels, which are left out, can lie within the gap, and then take the place of a band edge.", "The moments are held in their order, which a real crystal may have lost at 300 K. Another order, even of nearly the same energy, can halve or double a heavy mass.", "Values are capped at 50 mₑ. A heavier mass is only rough, and the interpolation's noise can make it far too light.", "Coordinates of k are in the reciprocal axes of the conventional cell.", "The remaining notes are on the crystal's structure and ground state.", "Tm is calculated as trivalent, with its 4f electrons held in the core, so their moment and levels are left out. Its PAW file is pslibrary's, regenerated with an added f projector that was set by agreement with VASP.", "Tm's empty 4f level may really lie below the conduction band, and narrow the gap.", "r²SCAN can choose the wrong magnetic order, or give one to a crystal that really has none."], "caution": "Some of these results are doubtful; see the notes after them.", "structure": {"cell": {"a": 5.738, "b": 5.754, "c": 9.916, "beta": 125.09}, "sites": [["Sr", "4e", 0.2568, 0.0283, 0.7508], ["Tm", "2a", 0, 0, 0], ["Ru", "2d", 0.5, 0, 0.5], ["O", "4e", 0.1979, 0.0135, 0.2642], ["O", "4e", 0.2677, 0.7055, 0.0346], ["O", "4e", 0.3321, 0.2313, 0.0355]], "relaxed_in": "r²SCAN", "starting_structure": "a calculated one from the Materials Project"}, "values": {"electron_mass_mₑ": 0.98, "electron_masses_by_direction_mₑ": {"along b": 0.6, "along a": 0.71, "normal to the ab plane": "over 50"}, "electron_density_of_states_mass_mₑ": 1.9, "effective_density_of_conduction_states_at_300_K_per_cm3": 6.6e+19, "conduction_bottom_at": "zone-boundary point k = (0, 0, 0.5)", "distance_to_the_next_conduction_band_of_its_spin_eV": 0.38, "hole_mass_mₑ": 3.2, "hole_masses_by_direction_mₑ": {"along b": 2.1, "along a": 2.3, "normal to the ab plane": "over 50"}, "hole_density_of_states_mass_mₑ": 4.9, "effective_density_of_valence_states_at_300_K_per_cm3": 2.7e+20, "valence_top_at": "zone-boundary point k = (0.5, 0.5, 0)", "distance_to_the_next_valence_band_of_its_spin_eV": 0.17}, "ground_state": {"method": "r²SCAN", "program": "our DFT code", "energy_above_hull_meV_per_atom": 0, "magnetic_order_without_4f_moments": "antiferromagnetic"}, "notes_on_the_results": {"notes": ["Electrons, whose edge lies at the zone-boundary point k = (0, 0, 0.5): 0.60 mₑ along b, 0.71 along a and 170 normal to the ab plane, with a harmonic mean of 0.98. Their density-of-states mass, with all bands and valleys, is 1.91 mₑ. At the edge's own wavevector, the next band of its spin lies 0.59 eV higher. Among the states within 0.1 eV of the edge, that vertical distance falls to about 0.38 eV.", "Holes, whose edge lies at the zone-boundary point k = (0.5, 0.5, 0): 2.07 mₑ along b, 2.28 along a and 270 normal to the ab plane, with a harmonic mean of 3.24. Their density-of-states mass, with all bands and valleys, is 4.87 mₑ. At the edge's own wavevector, the next band of its spin lies 0.28 eV lower. Among the states within 0.1 eV of the edge, that vertical distance falls to about 0.17 eV.", "The gap of these bands, 1.05 eV, is well under HSE06's, 2.33, so their edges may be other states than the real ones, or have other shapes.", "The remaining notes are on the crystal's structure and ground state.", "Without a U, the gap in r²SCAN of a compound with moments on an open d shell can be several times too narrow.", "The ground state leaves out spin–orbit coupling, which is strong on Ru, and can change or remove the moments, and with them the order and any gap."]}, "run_times": {"this_property": ["Our DFT code, r²SCAN single point with band energies, 5 runs (20 atoms, 150 k-points, spin-polarised): from 43 s (bands at 101 k-points) to 55 s (bands at 320 k-points) on 16 vCPUs (AMD EPYC), summing to 4.0 min.", "BoltzTraP2, band interpolation and Boltzmann transport (20 atoms, 10 bands, 627 irreducible k-points): 12 s on 4 vCPUs (AMD EPYC).", "Together these used 65 vCPU-minutes."]}}